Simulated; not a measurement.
{"formula": "Y4Te2SeS4", "space_group": "C2/m", "property": "Seebeck coefficient against doping and temperature", "of": {"carriers": "holes"}, "method": {"name": "Boltzmann equation at a constant relaxation time, on HSE06's bands with spin–orbit coupling, as our own script fitted them to its levels and r²SCAN's", "program": "The DFT code and BoltzTraP2 26.3.1", "known_error": "In our only tests with gaps over 1 eV in r²SCAN, on three oxides and TiCoSb, whose gaps reach 2.2 eV, it fell short of all 14 measured coefficients, typically by a third."}, "notes": ["BoltzTraP2 interpolated the bands from 498 k-points that symmetry leaves distinct, and misses further points near the edges by about 1 meV.", "Each mass is that of one parabolic band with as many holes and the same conductivity or Seebeck coefficient.", "The values without an axis are for grains of all orientations side by side. In so low a symmetry the axes are the conductivity's principal ones, which are found anew at each doping and temperature.", "While one sign of carrier conducts, the coefficient depends on how the relaxation time changes with energy, and not on its length. The second set of values has scattering in proportion to the density of states, which in doped crystals missed measurements by more, nearly always falling short, and sometimes had the wrong sign.", "The highest power factor is sought among the dopings of 10¹⁷ to 10²¹ per cm³ that give the coefficient the carriers' own sign, and leave the Fermi level within 0.5 eV of the gap.", "Doping only moves the Fermi level in the static crystal's bands, which is crude at 10²¹ per cm³. Phonon drag and polarons are left out, and whether the crystal can be so doped or so heated isn't calculated.", "The remaining notes are on the crystal's structure and ground state.", "The gap in r²SCAN+rVV10 is typically 20 to 30% too narrow, by our tests."], "structure": {"cell": {"a": 6.665, "b": 13.548, "c": 6.665, "beta": 104.45}, "sites": [["Y", "8j", 0.2492, 0.3429, 0.7493], ["Te", "4i", 0.3673, 0, 0.6321], ["Se", "2a", 0, 0, 0], ["S", "4g", 0, 0.2868, 0], ["S", "4h", 0, 0.2128, 0.5]], "relaxed_in": "r²SCAN+rVV10", "starting_structure": "a calculated one, made by putting other elements into a structure from the Materials Project or the Crystallography Open Database and relaxing it with the learned potential PET-OMat"}, "values": {"net_doping_per_cm3": [1e+18, 1e+19, 1e+20, 1e+21], "seebeck_coefficient_microvolt_per_K": {"300 K": [571, 376, 201, 86], "600 K": [694, 496, 301, 116], "900 K": [733, 535, 337, 139]}, "seebeck_coefficient_with_scattering_by_density_of_states_microvolt_per_K": {"300 K": [481, 284, 102, -33], "600 K": [604, 406, 210, 29], "900 K": [663, 465, 267, 74]}, "seebeck_coefficient_by_axis_microvolt_per_K": {"best conducting": {"300 K": [564, 368, 191, 71], "600 K": [682, 484, 289, 105], "900 K": [722, 523, 325, 127]}, "second": {"300 K": [583, 389, 225, 109], "600 K": [716, 518, 322, 133], "900 K": [750, 551, 353, 153]}, "third": {"300 K": [579, 383, 204, 91], "600 K": [697, 499, 304, 121], "900 K": [740, 542, 344, 148]}}, "conductivity_over_relaxation_time_1e18_per_ohm_m_s": {"300 K": [0.025, 0.24, 2.1, 11], "600 K": [0.011, 0.11, 1.0, 7.3], "900 K": [0.0067, 0.067, 0.65, 5.1]}, "conductivity_over_relaxation_time_by_axis_1e18_per_ohm_m_s": {"best conducting": {"300 K": [0.044, 0.43, 3.7, 17], "600 K": [0.018, 0.18, 1.7, 11], "900 K": [0.01, 0.1, 1.0, 7.5]}, "second": {"300 K": [0.016, 0.16, 1.4, 9.8], "600 K": [0.0086, 0.086, 0.83, 6.5], "900 K": [0.0058, 0.058, 0.57, 4.7]}, "third": {"300 K": [0.014, 0.14, 1.2, 6.5], "600 K": [0.0064, 0.063, 0.6, 4.3], "900 K": [0.004, 0.04, 0.39, 3.1]}}, "fermi_level_below_the_valence_band_top_eV": {"300 K": [-0.11, -0.04, 0.02, 0.11], "600 K": [-0.3, -0.18, -0.06, 0.07], "900 K": [-0.52, -0.35, -0.17, 0.03]}, "conductivity_mass_in_electron_masses": {"300 K": [1.1, 1.2, 1.3, 2.5], "600 K": [2.6, 2.6, 2.7, 3.9], "900 K": [4.2, 4.2, 4.3, 5.5]}, "seebeck_mass_in_electron_masses": {"300 K": [1.8, 1.9, 2.1, 3.0], "600 K": [2.4, 2.4, 2.4, 2.2], "900 K": [2.1, 2.1, 2.1, 1.8]}, "highest_power_factor_over_relaxation_time_1e10_W_per_m_K2_s": {"300 K": 10, "600 K": 13, "900 K": 12}, "doping_at_that_power_factor_per_cm3": {"300 K": 4e+20, "600 K": 4e+20, "900 K": 5e+20}, "seebeck_coefficient_at_that_power_factor_microvolt_per_K": {"300 K": 129, "600 K": 189, "900 K": 199}, "gap_of_these_bands_eV": 2.1}, "ground_state": {"method": "r²SCAN+rVV10", "program": "dft", "energy_above_hull_meV_per_atom": 11, "magnetic_order": "none"}, "notes_on_the_results": {"notes": ["The bands are r²SCAN's, corrected by a fit to HSE06's own levels at 38 k-points. Near the edges the fit misses a point that is left out of it by about 3 meV, on average.", "The bands have a gap of 2.10 eV, against a gap of 1.61 eV in r²SCAN with spin–orbit coupling.", "Within 0.3 eV of their top, the valence bands have maxima at a point near k = (0.4, 0, −0.45) (2 valleys), at the zone-boundary point k = (0.5, 0.5, 0) (2 valleys, 0.09 eV lower) and at the zone-boundary point k = (0, 1, 0.5) (one valley, 0.10 eV lower). Here k is in the reciprocal axes of the conventional cell. Valleys with a barrier of under 15 meV between them count as one."]}, "run_times": {"this_property": ["r²SCAN single point, 2 runs (11 atoms): 9 s (36 k-points) and 19 s (135 k-points) on 4 vCPUs (AMD EPYC).", "r²SCAN single point with band energies, 2 runs (11 atoms, 36 k-points): 7 s (bands at 67 k-points) and 12 s (bands at 92 k-points) on 16 vCPUs (AMD EPYC).", "r²SCAN single point with band energies (11 atoms, 36 k-points, bands at 45 k-points): 26 s on 4 vCPUs (AMD EPYC).", "r²SCAN+SOC single point with band energies, 8 runs (11 atoms, 36 k-points): from 9 s (bands at 8 k-points) to 37 s (bands at 115 k-points) on 16 vCPUs, summing to 3.5 min.", "Gaussian-process model of a hybrid's correction to the bands, 3 runs: 2 s each on 4 vCPUs, summing to 6 s.", "HSE06+SOC single point with band energies, 2 runs (11 atoms, 18 k-points, light settings): 76 s (bands at 12 k-points) and 97 s (bands at 18 k-points) on 16 vCPUs (AMD EPYC).", "BoltzTraP2, band interpolation and Boltzmann transport (11 atoms, 8 bands, 498 irreducible k-points): 6 s on 4 vCPUs (AMD EPYC).", "BoltzTraP2, band interpolation and search for valleys (11 atoms, 8 bands, 498 irreducible k-points): 4 s on 4 vCPUs (Intel Xeon).", "Together these used 1.9 vCPU-hours."]}}